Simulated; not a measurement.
{"formula": "Cs3Ag(PO4)2", "space_group": "C2/m", "property": "relaxed structure and formation energy", "method": {"name": "r²SCAN", "program": "dft", "known_error": "On oxides and halides in our tests, it missed measured formation enthalpies by 0.07 eV per atom and volumes by 1% on average. Its competing phases and elements may have used any of our builds. Put on one zero, their energies agreed within 0.13 meV per atom in nine of ten, but about one magnetic run in fifty ended in another state."}, "notes": ["A learned potential took the relaxation's first steps, and DFT finished it. No distortion of lower symmetry was looked for, except any that an order of spins or orbitals brings, so the crystal may be unstable against one.", "The hull is built from a list of measured and predicted phases of these elements, in the same method. Most of those were relaxed by a learned potential and then loosely by DFT, which in a few left the potential's cell as it was.", "In our tests the cohesive energies of 22 transition metals missed by 0.4 eV per atom on average, and a compound carries its elements' errors in proportion.", "A label such as Cs1 counts that element's sites, in the structure's order.", "The formation energy is relative to bcc Cs, fcc Ag, black P (measured enthalpies usually start from red P or else from white P, which lies higher) and O₂ molecules.", "Our list of phases has no other structure of this formula, so none was compared.", "In our tests on oxides and fluorides of Cu or Ag that is beyond divalent, the gap in r²SCAN was typically 45 to 65% narrower than HSE06's, which may itself be too wide."], "structure": {"cell": {"a": 12.771, "b": 5.206, "c": 8.399, "beta": 97.21}, "sites": [["Cs", "2a", 0, 0, 0], ["Cs", "4i", 0.2887, 0, 0.7382], ["Ag", "2c", 0, 0, 0.5], ["P", "4i", 0.4135, 0, 0.2907], ["O", "4i", 0.326, 0, 0.395], ["O", "4i", 0.3785, 0, 0.1107], ["O", "8j", 0.0113, 0.2583, 0.6783]], "relaxed_in": "r²SCAN", "before_relaxation": {"source": "a guess, made by putting other elements into another crystal's structure, and relaxing or resizing it with learned potentials", "space_group": "C2/m", "cell": {"a": 12.704, "b": 5.199, "c": 8.402, "beta": 98.09}, "sites": [["Cs", "2a", 0, 0, 0], ["Cs", "4i", 0.2889, 0, 0.739], ["Ag", "2c", 0, 0, 0.5], ["P", "4i", 0.4112, 0, 0.2895], ["O", "4i", 0.3251, 0, 0.3953], ["O", "4i", 0.3737, 0, 0.1094], ["O", "8j", 0.0124, 0.259, 0.6796]]}}, "values": {"formation_energy_eV_per_atom": -2.025, "energy_above_hull_meV_per_atom": 0, "cohesive_energy_eV_per_atom": 4.48, "band_gap_eV": 1.08, "gap_is_direct": false, "least_direct_gap_eV": 1.16, "density_g_per_cm3": 4.18, "volume_Å3_per_atom": 19.79, "magnetic_order": "none", "dimensions_of_bonding": 3, "is_polar": false, "nearest_neighbours_Å": {"P–O": 1.5, "Ag–O": 2.0, "Cs–O": 2.98}, "neighbours": {"Cs1": "8 O (4 at 3.04 and 4 at 3.23 Å)", "Cs2": "10 O (6 at 2.98 to 3.21 and 4 at 3.69 to 3.76 Å) [1 more O at 4.28 Å]", "Ag": "4 O at 2.00 Å [AgO₄ square, angles 84 to 96°]", "P": "4 O (1 at 1.50, 1 at 1.52 and 2 at 1.58 Å)", "O1": "1 P at 1.50 Å and 3 Cs (1 at 2.98 and 2 at 3.12 Å)", "O2": "1 P at 1.52 Å and 5 Cs (1 at 3.19, 2 at 3.23 and 2 at 3.69 Å)", "O3": "1 P at 1.58 Å, 1 Ag at 2.00 Å (P–O–Ag 130°) and 2 Cs at 3.04 and 3.21 Å"}, "shortest_distances_of_other_pairs_Å": {"Cs–P": 3.65, "Cs–Ag": 3.97}, "lowest_mixture_of_other_formulas": [{"formula": "Cs5P3O10", "space_group": "C2/c", "share_of_atoms": 0.771, "formation_energy_eV_per_atom": -2.429, "structure_is_by_analogy": true}, {"formula": "Ag3PO4", "space_group": "C2/c", "share_of_atoms": 0.114, "formation_energy_eV_per_atom": -1.234, "structure_is_by_analogy": true}, {"formula": "O2", "space_group": "C2/m", "share_of_atoms": 0.057, "formation_energy_eV_per_atom": -0.028, "structure_is_from": "the Materials Project"}, {"formula": "AgO", "space_group": "P2_1/c", "share_of_atoms": 0.057, "formation_energy_eV_per_atom": -0.156, "structure_is_from": "the Materials Project"}], "energy_above_that_mixture_meV_per_atom": 0}, "notes_on_the_results": {"notes": ["Through its 4 O, Ag shares corners with 4 P. Through its 4 O, P shares corners with 2 Ag. That count leaves out Cs.", "The Ag₃PO₄ in the mixture lies 12 meV per atom below a measured form, which is in space group P-43n (COD 1007043).", "The relaxed crystal is itself among the listed phases, one built by analogy with a form of Cs₃ScP₂O₈.", "No moments survive from a start with parallel spins.", "The band gap is indirect, from the zone-boundary point k = (1, 0, −0.5) to the zone-boundary point k = (0.5, 0.5, 0). The least direct gap lies at a point near k = (0.02, 0.5, 0.48). Here k is in the reciprocal axes of the conventional cell."]}, "run_times": {"relaxation_and_ground_state": ["The learned potential PET-MAD, first guess at the structure, which DFT may not use (14 atoms): 11 s on 4 vCPUs (AMD EPYC).", "r²SCAN single point (14 atoms, 36 k-points, spin-polarised): 30 s on 4 vCPUs (Intel Xeon).", "r²SCAN single point (14 atoms, 162 k-points): 6 s on 16 vCPUs (AMD EPYC).", "r²SCAN relaxation (14 atoms, 36 k-points, 6 steps): 5 s on 16 vCPUs (AMD EPYC).", "r²SCAN single point with band energies, 2 runs (14 atoms, 36 k-points): 5 s (bands at 61 k-points) and 12 s (bands at 87 k-points) on 16 vCPUs.", "Together these used 10 vCPU-minutes."]}}